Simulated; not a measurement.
{"film": "amorphous In–Ga–Zn oxide (In:Ga:Zn = 2:3:1)", "defect": "one added H", "method": "Plane-wave PAW DFT in VASP 6.6.1, with the potentials In_d, Ga_d_GW, Zn, O and H, at 450 eV, in a periodic amorphous cell of about 72 metal atoms, made self-consistent at the one k-point (¼, ¼, ¼). Each run begins with a rough one in PBEsol, which in a charged cell gives a BRMIX warning, as it starts from neutral atoms. Every run is a single point at a structure that r²SCAN relaxed in our DFT code, in a cell that a learned potential had quenched. A defect's structure is a minimum from a search about one site. It needn't be the lowest there, nor its charge the stable one. The cell has one defect for about 100 O, and a uniform background cancels any charge. Its O are matched to the perfect film's by the least movement, which also names any vacant site, and a distance from the defect is from the nearest of that site and its H. r²SCAN and LAK are meta-GGAs, and HSE06 is a screened hybrid. A quadrupole coupling, as NMR sees it, is C_Q = eQV_zz/h, where V_zz is the largest principal value in size of the electric field gradient at the nucleus, with the atoms at rest and no spin. η is that tensor's asymmetry, from 0 to 1, and near 1 the sign of C_Q means little. Q is 2.85783 for ²H, −25.58 for ¹⁷O, 772 for ¹¹⁵In, 107 for ⁷¹Ga and 122 for ⁶⁷Zn, in mb (Pyykkö, Mol. Phys. 116, 1328, 2018), the last good to 8%. The cores are frozen, so their polarisation is left out. The atoms described are any H, any hydroxyl's O, the nearest metal to any H on metal and, where electrons are trapped, the nearby metal or pair of metals whose spheres gain most s electrons in r²SCAN. Beside an H, those must also match the metals that hold the electrons in our DFT code. If that leaves no O or no metal, the most changed one is added, which is that within 4 Å whose 1s level the defect moves most, up or down. In, Ga and Zn count as bonded to O within 2.65, 2.35 and 2.5 Å, and to H within 2.45, 2.2 and 2.25, and H to O within 1.3.", "film's_making": "The film is modelled by 8 cubic, periodic and stoichiometric cells of 174 atoms, with no surface and no hydrogen of their own. A learned potential cooled each from a melt, at 10 K/ps from 1,900 to 700 K, at no pressure. r²SCAN relaxed the cells to zero pressure, though a cube keeps a shear stress of about 1 GPa, and aged them: it put a vacancy (neutral, and +2) or a proton at each O, or a hydride beside each metal atom, relaxed, undid that and relaxed again, and kept any form that was over 0.04 eV lower with no O–O or metal–metal bond. A wider search can still find lower ones. A sputtered or ALD film isn't made so, and its structure may differ.", "known_errors": "Against PySCF's r²SCAN with all electrons in 11 small molecules, the gradients at In, Ga and Zn were on average 10 to 12% too small with the usual potentials, and 2 to 4% with semicore ones, which free the next s and p shells. With either they were about 4% too small at O, and 3% too large at H. In four cells of amorphous InGaZnO₄, semicore potentials raised In's by 10%, Ga's by 9% and Zn's by 4%. No value here is corrected for that. In five defects' cells with the usual potentials, a cutoff of 600 eV or four k-points moved an element's in r²SCAN by under 1% on average. No larger cell was tried, and no second code has repeated a film.", "lab_check": "Against seven measured couplings of Zn, Ga and O in crystalline oxides and hydroxides, r²SCAN's median miss was 20%, which misses our bar of 15%, LAK's 20% and HSE06's 18%. r²SCAN's were 20 to 26% too small at three Ga, 43% at the one Zn, and up to 17% too large at three O. With semicore potentials, which we tried afterwards, its median miss was 18%. We found none at In or H, or in a film.", "series": "Quadrupole couplings: added H atoms in amorphous In–Ga–Zn oxide (In:Ga:Zn = 2:3:1)", "cell": {"name": "cell 3, site 101", "atoms_with_no_defect": "In24 Ga36 Zn12 O102", "side_Å": 12.95, "film's_density_g/cm³": 5.81}, "charge": "−1", "hydrogen_is": "a hydroxyl", "atoms_within_4_Å_of_the_defect_or_described_below,_by_their_numbers_in_this_cell,_xyz_in_Å": "H 174: 0.00 0.00 0.00; O 143: -0.08 0.90 -0.37; O 101: -0.09 -1.56 0.98; O 81: 2.01 -0.64 -0.98; Zn 68: -1.82 1.45 0.12; Ga 52: 1.42 -2.11 0.00; In 15: 0.78 1.11 -2.28; O 78: -1.08 -1.93 -1.66; In 13: 0.63 1.90 2.25; Ga 48: 3.06 0.65 -0.18; O 141: -2.96 0.27 -1.00; Zn 66: -1.80 -2.65 0.05; Ga 40: -2.06 -0.53 -2.40; Ga 32: -0.18 -1.54 2.83; O 162: 2.55 1.63 1.26; O 72: -0.89 0.50 -3.35; O 108: -3.18 -1.60 1.09; O 134: -2.77 2.00 1.61; O 106: 2.89 2.01 -1.57; O 160: 1.36 -3.40 -1.34; Ga 45: 0.18 -2.83 -2.68; O 90: 0.88 -0.40 3.80; O 88: 0.43 3.16 -2.28; O 130: -1.50 3.69 -0.09", "about_this_form": ["In r²SCAN this form's highest filled level lies over the conduction edge or within 0.3 eV of it, so in a larger cell the band may take its electrons.", "Its H is bonded as at charge +1, and metals nearby trap the two further electrons. Except in Ga-rich films with no In, such forms nearly always lie over their site's form at +1 in HSE06, even with the Fermi level at the conduction edge.", "The film doesn't go back once this defect is undone, so its changes include a lasting rearrangement."], "nuclei": [{"nucleus": "²H of atom 174", "is": "a hydroxyl's H", "neighbours_(and_how_many_O_each_metal_has)": "nearest O at 0.980 and 1.84 Å; its O has Zn at 1.88 Å (4 O), In at 2.11 Å (6 O)", "C_Q_MHz": {"r²SCAN": 0.246, "LAK": 0.245, "HSE06": 0.247}, "η": {"r²SCAN": 0.07, "LAK": 0.07, "HSE06": 0.06}}, {"nucleus": "¹⁷O of atom 143", "is": "a hydroxyl's O", "neighbours_(and_how_many_O_each_metal_has)": "Zn at 1.88 Å (4 O), In at 2.11 Å (6 O); H at 0.980 Å", "from_the_defect_Å": 0.98, "in_the_perfect_film": "Zn at 1.89 Å (4 O), In at 2.04 Å (4 O), In at 2.20 Å (6 O)", "moved_from_there_Å": 0.58, "in_the_perfect_film_in_r²SCAN": {"C_Q_MHz": 6.87, "η": 0.67}, "C_Q_MHz": {"r²SCAN": 5.49, "LAK": -5.59, "HSE06": 5.68}, "η": {"r²SCAN": 0.93, "LAK": 0.94, "HSE06": 0.9}}, {"nucleus": "¹¹⁵In of atom 13", "is": "a metal with a share of the trapped electrons", "neighbours": "O at 2.18, 2.18 and 2.45 Å; nearest metal Zn at 2.77 Å", "from_the_defect_Å": 3.02, "in_the_perfect_film": "O at 2.04, 2.10, 2.14 and 2.17 Å; nearest metal Zn at 3.15 Å", "moved_from_there_Å": 0.73, "s_electrons_gained_in_r²SCAN": 0.31, "in_the_perfect_film_in_r²SCAN": {"C_Q_MHz": -355, "η": 0.31}, "C_Q_MHz": {"r²SCAN": 278, "LAK": 281, "HSE06": 294}, "η": {"r²SCAN": 0.59, "LAK": 0.67, "HSE06": 0.64}}], "other_atoms_within_4_Å": {"columns": "the atom (and its neighbours), its distance from the defect in Å, C_Q in MHz in the perfect film in r²SCAN, the same here in r²SCAN, LAK and HSE06, and η here in r²SCAN", "rows": ["O 101 (Ga2Zn) 1.84 5.10 -5.03 -4.84 -5.21 0.73", "O 81 (InGa2) 2.33 5.47 5.43 5.18 5.57 0.40", "Zn 68 (4 O) 2.33 29.2 41.2 41.7 41.6 0.74", "Ga 52 (4 O) 2.55 13.4 13.2 13.2 13.5 0.27", "In 15 (6 O) 2.65 123 152 150 160 0.86", "O 78 (Ga2Zn) 2.76 4.70 5.01 4.69 5.19 0.43", "Ga 48 (4 O) 3.13 20.4 22.2 22.3 23.2 0.25", "O 141 (Ga2Zn) 3.13 4.40 5.61 5.31 5.76 0.53", "Zn 66 (5 O) 3.20 -9.3 -9.5 -9.8 -9.9 0.81", "Ga 40 (4 O) 3.20 10.1 -8.9 -8.9 -9.3 0.59", "Ga 32 (4 O) 3.22 16.5 18.2 18.3 18.9 0.82", "O 162 (In2Ga) 3.28 4.52 5.20 4.80 5.42 0.48", "O 72 (InGaZn) 3.51 4.49 3.87 3.55 4.02 0.74", "O 108 (Ga2Zn, was Ga2Zn2) 3.72 -3.29 5.70 5.34 5.91 0.51", "O 134 (In2Zn) 3.78 2.84 4.44 4.16 4.67 0.42", "O 106 (InGa3) 3.85 4.62 3.96 3.81 4.04 0.32", "O 160 (InGa2) 3.90 -3.13 2.85 2.70 2.95 0.86", "Ga 45 (4 O) 3.90 -16.1 -13.0 -13.1 -13.7 0.37", "O 90 (InGa2) 3.92 4.88 4.17 3.91 4.40 0.85", "O 88 (InGa2) 3.92 4.30 4.10 3.81 4.32 0.77", "O 130 (InGaZn2, was InGaZn) 3.99 4.18 2.80 2.66 2.92 0.90"]}, "run_times": ["r²SCAN ground state, with core levels and field gradients, in VASP, 2 runs (174 to 175 atoms): 784 to 798 s each on 16 vCPUs (AMD EPYC, Intel Xeon).", "LAK ground state, with core levels and field gradients, in VASP (175 atoms): 897 s on 16 vCPUs (Intel Xeon).", "HSE06 ground state, with core levels and field gradients, in VASP (175 atoms): 5,005 s on 16 vCPUs (AMD EPYC)."]}